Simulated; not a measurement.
{"formula": "Li4Sr2PbSn", "space_group": "Pmm2", "property": "relaxed structure and formation energy", "method": {"name": "r²SCAN", "program": "dft", "known_error": "On alloys and other crystals with few anions or none in our tests, it missed measured formation enthalpies by 0.05 eV per atom and volumes by 1.5% on average. Its competing phases and elements may have used any of our builds. Put on one zero, their energies agreed within 0.13 meV per atom in nine of ten, but about one magnetic run in fifty ended in another state."}, "notes": ["A learned potential took the relaxation's first steps, and DFT finished it. No distortion of lower symmetry was looked for, except any that an order of spins or orbitals brings, so the crystal may be unstable against one.", "The values with spin–orbit coupling rest on a further run, with no atom moved. All the others leave it out.", "The hull is built from a list of measured and predicted phases of these elements, in the same method. Most of those were relaxed by a learned potential and then loosely by DFT, which in a few left the potential's cell as it was.", "Without spin–orbit coupling, which lowers free atoms of Tl, Pb, Bi and Po, the cohesive energy is too high.", "The states at the Fermi level are averaged over about 0.1 eV.", "A label such as Li1 counts that element's sites, in the structure's order.", "The formation energy is relative to bcc Li, fcc Sr (ferromagnetic in r²SCAN, unlike the real metal; the moments lower that metal by about 8 meV per Sr atom), fcc Pb and grey Sn.", "Our list of phases has no other structure of this formula, so none was compared.", "r²SCAN puts grey tin, the reference for Sn, about 0.1 eV per atom too far below white tin, the metal (against the real difference in Mehl et al., arXiv:2010.07168). So a metal's formation energy can be about 0.1 eV too high for each Sn atom, as our fit to measured intermetallics also finds, with a wide scatter. That changes its energy above the hull only where elemental Sn is a competing phase."], "structure": {"cell": {"a": 4.921, "b": 6.739, "c": 6.382}, "sites": [["Li", "2g", 0, 0.209, 0], ["Li", "2h", 0.5, 0.2881, 0.2128], ["Sr", "1a", 0, 0, 0.5054], ["Sr", "1d", 0.5, 0.5, 0.7124], ["Pb", "1b", 0, 0.5, 0.3285], ["Sn", "1c", 0.5, 0, 0.8877]], "relaxed_in": "r²SCAN", "before_relaxation": {"source": "a calculated one from the Open Quantum Materials Database", "space_group": "Pmm2", "cell": {"a": 4.865, "b": 6.703, "c": 6.296}, "sites": [["Li", "2g", 0, 0.2113, 0], ["Li", "2h", 0.5, 0.2836, 0.2217], ["Sr", "1a", 0, 0, 0.5032], ["Sr", "1d", 0.5, 0.5, 0.7252], ["Pb", "1b", 0, 0.5, 0.3336], ["Sn", "1c", 0.5, 0, 0.8908]]}}, "values": {"formation_energy_eV_per_atom": -0.539, "energy_above_hull_meV_per_atom": 0, "cohesive_energy_eV_per_atom": 2.54, "band_gap_eV": 0.0, "states_at_fermi_level_per_eV_per_atom": 0.08, "unenhanced_sommerfeld_coefficient_mJ_per_K2_per_mol_of_atoms": 0.2, "density_g_per_cm3": 4.15, "volume_Å3_per_atom": 26.46, "magnetic_order": "none", "formation_energy_with_spin_orbit_eV_per_atom": -0.545, "band_gap_with_spin_orbit_eV": 0.0, "states_at_fermi_level_with_spin_orbit_per_eV_per_atom": 0.08, "dimensions_of_bonding": 3, "is_polar": true, "nearest_neighbours_Å": {"Li–Li": 2.82, "Li–Sn": 2.84, "Li–Pb": 2.87, "Li–Sr": 3.46, "Sr–Pb": 3.47}, "neighbours": {"Li1": "3 Li (1 at 2.82 and 2 at 2.86 Å), 1 Pb at 2.87 Å, 2 Sn at 2.92 Å and 4 Sr (1 at 3.46, 1 at 3.52 and 2 at 3.64 Å)", "Li2": "1 Sn at 2.84 Å, 3 Li at 2.86 Å, 2 Pb at 2.94 Å and 4 Sr (1 at 3.49, 1 at 3.50 and 2 at 3.65 Å)", "Sr1": "8 Li (2 at 3.46, 2 at 3.52 and 4 at 3.65 Å), 2 Sn at 3.46 Å and 2 Pb at 3.55 Å", "Sr2": "2 Pb at 3.47 Å, 8 Li (2 at 3.49, 2 at 3.50 and 4 at 3.64 Å) and 2 Sn at 3.55 Å", "Pb": "6 Li (2 at 2.87 and 4 at 2.94 Å) and 4 Sr (2 at 3.47 and 2 at 3.55 Å)", "Sn": "6 Li (2 at 2.84 and 4 at 2.92 Å) and 4 Sr (2 at 3.46 and 2 at 3.55 Å)"}, "lowest_mixture_of_other_formulas": [{"formula": "Li2SrPb", "space_group": "Pmmn", "share_of_atoms": 0.5, "formation_energy_eV_per_atom": -0.52, "structure_is_from": "Alexandria"}, {"formula": "Li2SrSn", "space_group": "Fm-3m", "share_of_atoms": 0.5, "formation_energy_eV_per_atom": -0.552, "structure_is_from": "the Materials Project"}], "energy_above_that_mixture_meV_per_atom": -3}, "notes_on_the_results": {"notes": ["No moments survive from a start with parallel spins.", "It has no gap, as the valence and conduction bands overlap, by at least 0.21 eV.", "With spin–orbit coupling it has no gap, as the valence and conduction bands overlap by at least 0.10 eV. Without it there is none, as they overlap by at least 0.21 eV. The two overlaps come from different k-points, so a change in them needn't all be the coupling's."]}, "run_times": {"relaxation_and_ground_state": ["The learned potential PET-MAD, first guess at the structure, which DFT may not use (8 atoms): 15 s on 4 vCPUs (Intel Xeon).", "r²SCAN single point, 4 runs (8 atoms): from 11 s (160 k-points, light settings) to 45 s (420 k-points) on 4 vCPUs (Intel Xeon), summing to 1.7 min.", "r²SCAN relaxation (8 atoms, 96 k-points, 5 steps): 26 s on 4 vCPUs (Intel Xeon).", "r²SCAN relaxation (8 atoms, 200 k-points, 3 steps): 5 s on 16 vCPUs (AMD EPYC).", "r²SCAN single point with band energies, 2 runs (8 atoms, 210 k-points): 15 s (bands at 206 k-points) and 25 s (bands at 609 k-points) on 16 vCPUs (Intel Xeon).", "r²SCAN single point with band energies, 2 runs (8 atoms, 210 k-points): 29 s (bands at 25 k-points) and 34 s (bands at 17 k-points) on 4 vCPUs (Intel Xeon).", "r²SCAN single point with density of states (8 atoms, 108 k-points, 864-point k-mesh for the density of states): 13 s on 16 vCPUs (Intel Xeon).", "r²SCAN+SOC single point with density of states (8 atoms, 108 k-points, 864-point k-mesh for the density of states): 2.0 min on 16 vCPUs (Intel Xeon).", "r²SCAN+SOC single point with band energies (8 atoms, 108 k-points, bands at 16 k-points): 15 s on 16 vCPUs (Intel Xeon).", "Together these used 65 vCPU-minutes."]}}